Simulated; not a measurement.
{"material": "amorphous HfAl₂O₅", "defect": "Si in place of Al", "method": "These results are calculated by density functional theory, in the hybrid HSE06 unless a key names another functional. The film is modelled by 6 periodic cells, with no surface, which were chosen from 8 for a low energy and a wide gap. First the learned potential PET-MAD-S 1.6 quenched them from the melt at about 70 K/ps, with springs to keep hot anions from pairing. r²SCAN then aged each by keeping whichever of over 100 local disturbances lowered it, and r²SCAN+rVV10 relaxed it to zero stress. Plain r²SCAN then relaxed its atoms once more. Each site is a random Al atom of a cell. The film only relaxes about the defect, and isn't melted or annealed with it, so an impurity that was there during growth may be bonded otherwise. Our plane-wave PAW DFT code relaxed each charge at fixed volume and spin, first in r²SCAN (500 eV) from distorted starts and from the neighbouring charges' structures, and then in HSE06 (450 eV) from the best of those, at the k-point (¼, ¼, ¼), with Γ too for the band edges. Spin–orbit coupling and zero-point motion are left out. Charged cells have Kumagai and Oba's correction, and vertical levels that of Gake et al., both in our own code, with the film's dielectric constants from perturbation theory in r²SCAN, at Γ in one to three of its cells.", "known_error": "In our tests, mostly on vacancies, H and main-group guests in oxides and nitrides, a site's thermodynamic level in HSE06 moved by 0.05 eV in VASP at the same structures (root mean square), by 0.2 in a cell four times as large, and by 0.2 with 60% more starts, which moved a mean of six sites by 0.1. Most hardly moved, and a few by 1 eV or more. Those starts moved HSE06's vertical levels by 0.4 eV, and formation energies in both HSE06 and r²SCAN by 0.2, apart from two sites in Si₃N₄. Where we compared them, HSE06's gaps of such cells lay from about 1.5 eV under measured ones (SiO₂ and AlN) to about 1 over (Nb₂O₅), so whether a level near an edge is in a real film's gap isn't settled.", "check_against_measurements": "In HSE06, eleven vertical levels in amorphous oxides were 0.9 eV from measured absorption, photoemission and detrapping energies (root mean square), which misses our bar of 0.6, though an absorption also has the attraction that these leave out. The error in a change was 1.2 eV, against 2.1 for predicting none. HSE06's thermodynamic levels in two silicate glasses failed against redox potentials in melts: under 80% of pairs were in order, and changes were worse than predicting none. A melt compensates each charge and these cells don't, and the errors follow the defect's charge, by about 1 eV for each unit.", "definitions": "A level is the Fermi level at which two relaxed charges are equal in energy, whatever barrier lies between them. A vertical level keeps the atoms of its first charge, and has no attraction between electron and hole. Each method's edges are its own highest filled and lowest empty levels of the same cell with nothing added. They can be tail states, and they and the film's own traps can lie on the miscoordinated atoms that a fast quench leaves. U is the level at which a charge gains an electron less that at which it loses one. It is given only at sites where every carrier is on or beside the defect, and the spin on the Si changes in both steps with no bond between anions made or broken, so its mean needn't be the difference of the mean levels. A carrier counts as spread if under about half of it lies in a sphere of 15 atoms' volume. So small a cell can't hold a shallow, hydrogen-like state. A state with no unpaired electron is spin-restricted. Each method has its own state of each charge, which is the lowest that it found, except that one with a spread carrier has to be 0.7 eV lower to count, and one with a carrier trapped elsewhere 0.5 eV. Charges that weren't tried can be lower, as the film itself can trap further carriers. A bond is any contact within 0.45 Å of the covalent radii's sum that no third atom bridges at over 80°. Formation energies have the Fermi level at the method's own valence edge, and exchange atoms with Si and fcc Al. They leave out what the glass itself gained, where undoing the defect shows a gain. If the Si held all the change, its formal valence would be the charge plus 3.", "charges_tried": ["+1", "0", "−1"], "sites": 6, "levels": [{"charges": "+1/0", "above_valence_edge_in_hse06_ev": {"mean": 4.92, "standard_deviation": 0.18, "sites": 6}, "below_conduction_edge_in_hse06_ev": {"mean": 0.82, "standard_deviation": 0.18, "sites": 6}, "above_valence_edge_by_site_in_hse06_ev": [5.11, 4.91, 4.72, 4.69, 5.11, 4.94], "above_valence_edge_where_all_carriers_are_on_or_beside_the_defect_in_hse06_ev": {"mean": 4.99, "standard_deviation": 0.11, "sites": 3}, "above_valence_edge_in_r2scan_ev": {"mean": 4.03, "standard_deviation": 0.19, "sites": 6}, "notes_on_hse06": ["At 3 of the 6 sites a carrier lies mainly on the film's atoms beyond the defect's first neighbours at charge 0, in a trap that the film has anyway or that the defect made."]}, {"charges": "0/−1", "above_valence_edge_in_hse06_ev": {"mean": 4.26, "standard_deviation": 0.65, "sites": 6}, "below_conduction_edge_in_hse06_ev": {"mean": 1.47, "standard_deviation": 0.79, "sites": 6}, "above_valence_edge_by_site_in_hse06_ev": [4.21, 3.14, 4.36, 5.15, 4.19, 4.49], "above_valence_edge_where_all_carriers_are_on_or_beside_the_defect_in_hse06_ev": {"mean": 3.94, "standard_deviation": 0.71, "sites": 3}, "above_valence_edge_in_r2scan_ev": {"mean": 3.45, "standard_deviation": 0.62, "sites": 6}, "notes_on_hse06": ["At 2 of the 6 sites a carrier lies mainly on the film's atoms beyond the defect's first neighbours at charge 0, in a trap that the film has anyway or that the defect made.", "At 1 of the 6 sites a carrier lies mainly on the film's atoms beyond the defect's first neighbours at charge 0 and −1, in a trap that the film has anyway or that the defect made."]}, {"charges": "+1/−1", "above_valence_edge_in_hse06_ev": {"mean": 4.59, "standard_deviation": 0.3, "sites": 6}, "below_conduction_edge_in_hse06_ev": {"mean": 1.14, "standard_deviation": 0.44, "sites": 6}, "above_valence_edge_by_site_in_hse06_ev": [4.66, 4.02, 4.54, 4.92, 4.65, 4.71], "above_valence_edge_where_all_carriers_are_on_or_beside_the_defect_in_hse06_ev": {"mean": 4.52, "standard_deviation": 0.28, "sites": 5}, "above_valence_edge_in_r2scan_ev": {"mean": 3.74, "standard_deviation": 0.3, "sites": 6}, "notes_on_hse06": ["At 1 of the 6 sites a carrier lies mainly on the film's atoms beyond the defect's first neighbours at charge −1, in a trap that the film has anyway or that the defect made."]}], "vertical_levels": [{"from_charge": "0", "to_charge": "+1", "above_valence_edge_in_hse06_ev": {"mean": 2.23, "standard_deviation": 1.14, "sites": 3}, "below_conduction_edge_in_hse06_ev": {"mean": 3.48, "standard_deviation": 1.32, "sites": 3}, "above_valence_edge_by_site_in_hse06_ev": [null, 0.98, null, null, 2.51, 3.21], "notes_on_hse06": ["At 3 of the 6 sites there is no value, as a carrier lay away from the defect, the orbital nearest the gap wasn't the defect's, the changed state wasn't found on it, or a calculation failed. The mean leaves such sites out."]}, {"from_charge": "0", "to_charge": "−1", "above_valence_edge_in_hse06_ev": {"mean": 5.55, "standard_deviation": 0.8, "sites": 2}, "below_conduction_edge_in_hse06_ev": {"mean": 0.26, "standard_deviation": 0.9, "sites": 2}, "above_valence_edge_by_site_in_hse06_ev": [null, 4.99, null, null, 6.12, null], "notes_on_hse06": ["At 4 of the 6 sites there is no value, as a carrier lay away from the defect, the orbital nearest the gap wasn't the defect's, the changed state wasn't found on it, or a calculation failed. The mean leaves such sites out.", "At 1 of the 6 sites it lies within the conduction band."]}, {"from_charge": "−1", "to_charge": "0", "above_valence_edge_in_hse06_ev": {"mean": 1.38, "standard_deviation": 0.3, "sites": 5}, "below_conduction_edge_in_hse06_ev": {"mean": 4.39, "standard_deviation": 0.39, "sites": 5}, "above_valence_edge_by_site_in_hse06_ev": [1.07, 1.49, 1.11, null, 1.81, 1.4], "notes_on_hse06": ["At 1 of the 6 sites there is no value, as a carrier lay away from the defect, the orbital nearest the gap wasn't the defect's, the changed state wasn't found on it, or a calculation failed. The mean leaves such sites out."]}], "u_by_charge_in_hse06_ev": {"0": {"mean": -1.05, "standard_deviation": 0.66, "sites": 3}}, "states_in_hse06": [{"charge": "+1", "sites_where_it_is_the_lowest_of_the_charges_tried_somewhere_in_the_gap": 6, "sites_by_unpaired_electrons": {"0": 6}, "bonds_of_the_added_Si": {"O": {"mean_number": 4.2, "mean_length_angstrom": 1.66}}, "formation_energy_in_r2scan_ev": {"mean": -1.2, "standard_deviation": 0.32, "sites": 6}}, {"charge": "0", "sites_by_where_its_carriers_lie": {"some trapped elsewhere in the film": 3, "on or beside the defect": 3}, "sites_where_it_is_the_lowest_of_the_charges_tried_somewhere_in_the_gap": 1, "sites_by_unpaired_electrons": {"1": 6}, "sites_by_element_with_most_spin": {"Hf": 4, "Si": 2}, "the_guests_spin_and_bonds_are_of": "the 3 of these sites with no carrier elsewhere", "spin_on_the_added_Si_where_the_state_has_unpaired_electrons": {"mean": 0.43, "standard_deviation": 0.21, "sites": 3}, "bonds_of_the_added_Si": {"O": {"mean_number": 4.0, "mean_length_angstrom": 1.73}}, "formation_energy_in_r2scan_ev": {"mean": 2.83, "standard_deviation": 0.31, "sites": 6}}, {"charge": "−1", "sites_by_where_its_carriers_lie": {"on or beside the defect": 5, "some trapped elsewhere in the film": 1}, "sites_where_it_is_the_lowest_of_the_charges_tried_somewhere_in_the_gap": 6, "sites_by_unpaired_electrons": {"0": 6}, "the_guests_spin_and_bonds_are_of": "the 5 of these sites with no carrier elsewhere", "bonds_of_the_added_Si": {"O": {"mean_number": 3.0, "mean_length_angstrom": 1.71}, "Al": {"mean_number": 0.4, "mean_length_angstrom": 2.44}, "Hf": {"mean_number": 0.4, "mean_length_angstrom": 2.88}}, "formation_energy_in_r2scan_ev": {"mean": 6.28, "standard_deviation": 0.54, "sites": 6}}], "film": {"cells": 6, "atoms_in_a_cell": {"Al": 28, "Hf": 14, "O": 70}, "atoms_of_all_its_cells_by_number_of_bonds_in_r2scan": {"Al": {"4": 67, "5": 84, "6": 17}, "Hf": {"5": 4, "6": 35, "7": 39, "8": 6}, "O": {"2": 12, "3": 315, "4": 93}}, "density_in_r2scan_rvv10_g_per_cm3": 5.79, "static_dielectric_constant_in_r2scan": 13.41, "electronic_dielectric_constant_in_r2scan": 3.41, "gap_in_hse06_ev": 5.73, "gap_in_r2scan_ev": 4.59, "cells_found_to_trap_one_hole_stably_with_nothing_added_in_hse06": "6 of 6", "level_of_that_hole_above_valence_edge_in_hse06_ev": {"mean": 0.83, "standard_deviation": 0.22, "sites": 6}, "cells_found_to_trap_one_electron_stably_with_nothing_added_in_hse06": "6 of 6", "level_of_that_electron_above_valence_edge_in_hse06_ev": {"mean": 5.22, "standard_deviation": 0.3, "sites": 6}}, "run_times": ["a batch of r²SCAN relaxations in our DFT code, 75 runs (112 atoms): 14 to 896 s each on 16 vCPUs (AMD EPYC, Intel Xeon).", "a batch of r²SCAN single points in our DFT code, 6 runs (112 atoms): 10 to 14 s each on 16 vCPUs (AMD EPYC).", "a batch of HSE06 relaxations in our DFT code, 30 runs (112 atoms): 84 to 1,098 s each on 16 vCPUs (AMD EPYC).", "a batch of HSE06 single points in our DFT code, 11 runs (112 atoms): 27 to 451 s each on 16 vCPUs (AMD EPYC)."]}